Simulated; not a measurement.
{"formula": "BiTaO4", "space_group": "Pnna", "property": "infrared spectrum", "method": {"name": "r²SCAN, from the harmonic vibrations at Γ and the Born charges", "program": "dft", "known_error": "In our tests of r²SCAN on 200 measured infrared and Raman lines of 41 crystals, half of the frequencies were within 1.6% and nine in ten within 7%, soft ones worst, but no intensity was compared with a measurement."}, "notes": ["By symmetry, the optical modes are 8Ag + 9B1g + 10B2g + 9B3g, seen in Raman spectra alone; 8B1u + 9B2u + 8B3u, seen in infrared spectra alone; and 8Au, seen in neither.", "The lines are at their harmonic, transverse frequencies. Stability away from Γ wasn't calculated. Only some are described one by one, mostly the strongest. Intensities are areas, averaged over directions and for a mole of the formula as it's written. A relative one has the largest as 100, and is null where symmetry forbids the line. Brackets give the direction of the field that is absorbed. Only the main shares of the kinetic energy are given. A line with no motion named may still stretch bonds.", "The values leave out spin–orbit coupling.", "The remaining notes are on the crystal's structure and ground state.", "With spin–orbit coupling a gap in r²SCAN is usually too narrow, so it needn't be nearer the real one than the gap without."], "values": {"infrared_active_lines": 25, "strongest_line_cm-1": 523, "its_intensity_km_per_mol": 1690, "total_intensity_km_per_mol": 9693, "highest_polar_longitudinal_frequency_cm-1": 766, "lines": [{"frequency_cm-1": 29, "symmetry": "B2u (∥ b)", "relative_intensity": 3, "raman_active": false, "kinetic_energy": "Bi 67%, O 32%"}, {"frequency_cm-1": 97, "symmetry": "B2u (∥ b)", "relative_intensity": 35, "raman_active": false, "kinetic_energy": "O 51%, Bi 34%, Ta 16%"}, {"frequency_cm-1": 189, "symmetry": "B1u (∥ c)", "relative_intensity": 31, "raman_active": false, "kinetic_energy": "O 56%, Ta 44%"}, {"frequency_cm-1": 239, "symmetry": "B3u (∥ a)", "relative_intensity": 38, "raman_active": false, "kinetic_energy": "O 91%"}, {"frequency_cm-1": 276, "symmetry": "B2u (∥ b)", "relative_intensity": 64, "raman_active": false, "kinetic_energy": "O 54%, Ta 40%"}, {"frequency_cm-1": 308, "symmetry": "B3u (∥ a)", "relative_intensity": 59, "raman_active": false, "kinetic_energy": "O 96%"}, {"frequency_cm-1": 523, "symmetry": "B1u (∥ c)", "relative_intensity": 100, "raman_active": false, "kinetic_energy": "O 98%", "motion": "stretches Ta–O"}, {"frequency_cm-1": 529, "symmetry": "B2u (∥ b)", "relative_intensity": 60, "raman_active": false, "kinetic_energy": "O 98%", "motion": "stretches Ta–O"}, {"frequency_cm-1": 587, "symmetry": "B3u (∥ a)", "relative_intensity": 52, "raman_active": false, "kinetic_energy": "O 98%", "motion": "stretches Ta–O"}, {"frequency_cm-1": 902, "symmetry": "B3g", "relative_intensity": null, "raman_active": true, "kinetic_energy": "O 99%", "motion": "stretches Ta–O"}], "all_absorbing_lines_cm-1": [29, 75, 95, 97, 103, 136, 157, 158, 189, 195, 239, 244, 276, 286, 308, 340, 347, 413, 449, 523, 529, 587, 624, 673, 728], "their_relative_intensities": [3, 0, 0, 35, 16, 8, 21, 10, 31, 2, 38, 1, 64, 5, 59, 30, 8, 19, 6, 100, 60, 52, 1, 2, 1]}, "structure": {"cell": {"a": 5.66, "b": 11.8, "c": 4.984}, "sites": [["Bi", "4c", 0.25, 0, 0.2209], ["Ta", "4d", 0.6363, 0.25, 0.25], ["O", "8e", 0.0848, 0.0977, 0.9123], ["O", "8e", 0.1435, 0.6959, 0.0059]], "relaxed_in": "r²SCAN", "starting_structure": "a measured one from the Crystallography Open Database"}, "ground_state": {"method": "r²SCAN", "program": "dft", "energy_above_hull_meV_per_atom": 0, "magnetic_order": "none"}, "notes_on_the_results": {"notes": ["The Born charges, as means over directions and each element's atoms, are 4.39 for Bi, 7.54 for Ta and −2.98 for O.", "The remaining notes are on the crystal's structure and ground state.", "Without spin–orbit coupling, a wide gap in r²SCAN of an oxide of Bi is typically within about 10% of the measured edge of absorption."]}, "run_times": {"this_property": ["r²SCAN DFPT Γ-point phonons, permittivity and Born charges with their ground state (24 atoms, 24 k-points, 6×6×6 k-mesh for the field's response in a reduced basis): 4.3 min on 16 vCPUs (AMD EPYC)."]}}